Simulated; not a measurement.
{"formula": "C20H10F10", "space_group": "P-1", "property": "effective masses", "method": {"name": "r²SCAN+rVV10 without spin–orbit coupling or phonons, as the bare bands' conductivity masses, averaged over each edge's carriers at 300 K", "program": "The DFT code and BoltzTraP2 26.3.1", "known_error": "We have no test on crystals of molecules or on bands as narrow as its electrons', whose masses depend strongly on the functional, and whose real carriers often hop as small polarons."}, "notes": ["A carrier's mass is the harmonic mean over directions.", "The distance to the next band is the least at one k-point, among the states within 0.1 eV of the edge.", "Values are capped at 50 mₑ. A heavier mass is only rough, and the interpolation's noise can make it far too light.", "Coordinates of k are in the reciprocal axes of the conventional cell."], "caution": "The crystal's structure or ground state is in some doubt; see the notes after the results.", "values": {"electron_mass_mₑ": 5.6, "electron_masses_by_direction_mₑ": {"along b": 2.0, "at 21° from [101]": 38, "at 24° from [10−1]": "over 50"}, "electron_density_of_states_mass_mₑ": 9.5, "effective_density_of_conduction_states_at_300_K_per_cm3": 7.4e+20, "conduction_bottom_at": "near k = (0.14, 0, 0.18)", "distance_to_the_next_conduction_band_eV": 2.1, "hole_mass_mₑ": 2.5, "hole_masses_by_direction_mₑ": {"at 10° from b": 0.98, "at 11° from the normal to the ab plane": 5.6, "normal to the bc plane": "over 50"}, "hole_density_of_states_mass_mₑ": 4.9, "effective_density_of_valence_states_at_300_K_per_cm3": 2.7e+20, "valence_top_at": "zone-boundary point k = (0, 0, 0.5)", "distance_to_the_next_valence_band_eV": 0.86}, "structure": {"cell": {"a": 5.768, "b": 8.434, "c": 8.856, "alpha": 72.45, "beta": 83.35, "gamma": 79.41}, "sites": [["C", "2i", 0.0484, 0.0247, 0.0463], ["C", "2i", 0.0807, 0.2332, 0.1824], ["C", "2i", 0.0842, 0.4556, 0.7579], ["C", "2i", 0.1368, 0.4562, 0.2876], ["C", "2i", 0.1427, 0.6762, 0.8632], ["C", "2i", 0.1579, 0.0728, 0.1461], ["C", "2i", 0.2195, 0.3022, 0.2586], ["C", "2i", 0.2238, 0.5232, 0.8334], ["C", "2i", 0.292, 0.8502, 0.4029], ["C", "2i", 0.3567, 0.9432, 0.2274], ["H", "2i", 0.1477, 0.3354, 0.735], ["H", "2i", 0.2516, 0.7283, 0.922], ["H", "2i", 0.2465, 0.5067, 0.3474], ["H", "2i", 0.3966, 0.4561, 0.8693], ["H", "2i", 0.3921, 0.2371, 0.2951], ["F", "2i", 0.0927, 0.7875, 0.4131], ["F", "2i", 0.2628, 0.9533, 0.4942], ["F", "2i", 0.4195, 0.8204, 0.1534], ["F", "2i", 0.4443, -0.0086, 0.7735], ["F", "2i", 0.4645, 0.7225, 0.4586]], "relaxed_in": "r²SCAN+rVV10", "starting_structure": "a measured one from the Crystallography Open Database"}, "ground_state": {"method": "r²SCAN+rVV10", "program": "dft", "energy_above_hull_meV_per_atom": 324, "magnetic_order": "none"}, "notes_on_the_results": {"notes": ["The conduction band comes within 0.02 eV of its bottom at the zone-boundary point k = (0, 0, 0.5) too.", "Electrons, whose edge lies at a point near k = (0.14, 0, 0.18): 2.02 mₑ along b, 38.5 at 21° from [101] and 83 at 24° from [10−1], with a harmonic mean of 5.63. Their band comes within 0.02 eV of that edge at the zone-boundary point k = (0, 0, 0.5), where the gap counts as direct. Their density-of-states mass, with all bands and valleys, is 9.52 mₑ. At the edge's own wavevector, the next band lies 2.26 eV higher. Among the states within 0.1 eV of the edge, that vertical distance falls to about 2.10 eV.", "Holes, whose edge lies at the zone-boundary point k = (0, 0, 0.5): 0.98 mₑ at 10° from b, 5.63 at 11° from the normal to the ab plane and 150 normal to the bc plane, with a harmonic mean of 2.48. Their density-of-states mass, with all bands and valleys, is 4.88 mₑ. At the edge's own wavevector, the next band lies 1.19 eV lower. Among the states within 0.1 eV of the edge, that vertical distance falls to about 0.86 eV.", "The remaining notes are on the crystal's structure and ground state.", "Its volume ends 10% smaller than in the measured structure from which it began. The calculation leaves out thermal and zero-point expansion.", "In our tests on crystals of molecules, so narrow a gap in r²SCAN+rVV10 was typically 25 to 40% narrower than HSE06's, which may itself be too narrow."]}, "run_times": {"this_property": ["r²SCAN+rVV10 single point with band energies, 6 runs (40 atoms, 24 k-points): from 6 s (bands at 1 k-point) to 72 s (bands at 320 k-points) on 16 vCPUs (Intel Xeon), summing to 3.8 min.", "BoltzTraP2, band interpolation and Boltzmann transport (40 atoms, 2 bands, 601 irreducible k-points): 4 s on 4 vCPUs (AMD EPYC).", "Together these used 61 vCPU-minutes."]}}